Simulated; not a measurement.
{"formula": "RhTeI", "space_group": "P2_1/m", "property": "relaxed structure and formation energy", "method": {"name": "r²SCAN+rVV10", "program": "our DFT code", "known_error": "On layered crystals in our tests, it missed measured formation enthalpies by 0.08 eV per atom and volumes by 1.9% on average. Its competing phases and elements may have used any of our builds. Put on one zero, their energies agreed within 0.13 meV per atom in nine of ten, but about one magnetic run in fifty ended in another state."}, "notes": ["A learned potential took the relaxation's first steps, and DFT finished it. No distortion of lower symmetry was looked for, except any that an order of spins or orbitals brings, so the crystal may be unstable against one.", "The values with spin–orbit coupling rest on a further run, with no atom moved. All the others leave it out. In our tests on six compounds, our DFT code and VASP differed by 0.01 eV per atom on average in the coupling's effect on the formation energy.", "The hull is built from a list of measured and predicted phases of these elements, in the same method. Most of those were relaxed by a learned potential and then loosely by DFT, which in a few left the potential's cell as it was.", "In our tests the cohesive energies of 22 transition metals missed by 0.4 eV per atom on average, and a compound carries its elements' errors in proportion.", "The formation energy is relative to fcc Rh, trigonal Te and solid I₂.", "With spin–orbit coupling a gap in r²SCAN+rVV10 is usually too narrow, so it needn't be nearer the real one than the gap without."], "caution": "Some of these results are doubtful; see the notes after them.", "values": {"formation_energy_eV_per_atom": -0.42, "energy_above_hull_meV_per_atom": 7, "cohesive_energy_eV_per_atom": 3.68, "band_gap_eV": 0.67, "gap_is_direct": false, "least_direct_gap_eV": 0.84, "density_g_per_cm3": 7.11, "volume_Å3_per_atom": 27.83, "magnetic_order": "none", "formation_energy_with_spin_orbit_eV_per_atom": -0.405, "band_gap_with_spin_orbit_eV": 0.53, "least_direct_gap_with_spin_orbit_eV": 0.75, "dimensions_of_bonding": 2, "is_polar": false, "nearest_neighbours_Å": {"Rh–Te": 2.59, "Rh–I": 2.77}, "neighbours": {"Rh": "3 Te (1 at 2.59 and 2 at 2.60 Å) and 3 I (2 at 2.77 and 1 at 2.80 Å) [RhTe₃I₃ octahedron, angles 83 to 97°]", "Te": "3 Rh (1 at 2.59 and 2 at 2.60 Å)", "I": "3 Rh (2 at 2.77 and 1 at 2.80 Å)"}, "shortest_distances_of_other_pairs_Å": {"Rh–Rh": 3.86}, "lowest_mixture_of_other_formulas": [{"formula": "RhI3", "space_group": "C2/m", "share_of_atoms": 0.444, "formation_energy_eV_per_atom": -0.356, "structure_is_from": "the Materials Project"}, {"formula": "RhTe2", "space_group": "C2/m", "share_of_atoms": 0.333, "formation_energy_eV_per_atom": -0.479, "structure_is_by_analogy": true}, {"formula": "RhTe", "space_group": "P2_1/c", "share_of_atoms": 0.222, "formation_energy_eV_per_atom": -0.406, "structure_is_by_analogy": true}], "energy_above_that_mixture_meV_per_atom": -12}, "structure": {"cell": {"a": 6.979, "b": 3.864, "c": 6.196, "beta": 92.15}, "sites": [["Rh", "2e", 0.2426, 0.25, 0.006], ["Te", "2e", 0.9192, 0.25, 0.7859], ["I", "2e", 0.59, 0.25, 0.2463]], "relaxed_in": "r²SCAN+rVV10", "before_relaxation": {"source": "a calculated one from the Alexandria database", "space_group": "P2_1/m", "cell": {"a": 7.034, "b": 3.907, "c": 7.564, "beta": 107.36}, "sites": [["Rh", "2e", 0.2438, 0.25, 0.0006], ["Te", "2e", 0.865, 0.25, 0.8198], ["I", "2e", 0.6468, 0.25, 0.2153]]}}, "notes_on_the_results": {"notes": ["With a gap as narrow as this crystal's, r²SCAN+rVV10 can put the wrong valley lowest, as it does in Ge.", "The crystal's relaxation moved far from the starting structure.", "Through its 3 Te and 3 I, Rh shares edges with 6 Rh.", "The strongest bonds, judged by their lengths, form layers, and the shortest contact between those is I–I at 3.94 Å.", "The crystal lies 7 meV per atom above another structure of this formula, one from our own calculations in space group F-43m. That structure has a formation energy of −0.427 eV per atom and 29.2 Å³ per atom, and is listed with 12 atoms in its primitive cell. On its own mesh of k-points, that structure's gap is 1.1 eV in r²SCAN+rVV10.", "The RhTe₂ in the mixture lies 24 meV per atom below a measured form, which is in space group Pa-3 (COD 4124648).", "No moments survive from a start with parallel spins.", "The band gap is indirect, from a point near k = (0.33, 0, 0.22) to a point near k = (0.45, 0, −0.3). At their nearest, the two edges' k-points lie 0.21 Å⁻¹ apart. The least direct gap lies at a point near k = (0.5, 0, −0.29). Here k is in the reciprocal axes of the conventional cell.", "In our tests on compounds of Rh, Ir, Pd, Pt or Au with oxygen or a halogen, so narrow a gap in r²SCAN+rVV10 was typically 45 to 65% narrower than HSE06's, which may itself be too wide."]}, "run_times": {"relaxation_and_ground_state": ["The learned potential PET-MAD, first guess at the structure, which DFT may not use (6 atoms): 22 s on 4 vCPUs (Intel Xeon).", "Our DFT code, r²SCAN+rVV10 single point, 3 runs (6 atoms): from 8 s (72 k-points) to 21 s (256 k-points) on 4 vCPUs (Intel Xeon), summing to 47 s.", "Our DFT code, r²SCAN+rVV10 relaxation (6 atoms, 50 k-points, 10 steps): 18 s on 4 vCPUs (Intel Xeon).", "Our DFT code, r²SCAN+rVV10 relaxation, 2 runs (6 atoms): 14 s (120 k-points, 5 steps) and 20 s (224 k-points, 4 steps) on 16 vCPUs (Intel Xeon).", "Our DFT code, r²SCAN+rVV10 single point with band energies (6 atoms, 144 k-points, bands at 220 k-points): 10 s on 16 vCPUs (Intel Xeon).", "Our DFT code, r²SCAN+rVV10 single point with band energies, 2 runs (6 atoms, 144 k-points): 16 s (bands at 55 k-points) and 20 s (bands at 90 k-points) on 4 vCPUs (Intel Xeon).", "Our DFT code, r²SCAN+rVV10+SOC single point with band energies, 2 runs (6 atoms, 72 k-points): 4 s (bands at 16 k-points) and 8 s (with a search for the band edges over many further k-points) on 16 vCPUs (AMD EPYC).", "Together these used 23 vCPU-minutes."]}}